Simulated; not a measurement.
{"formula": "SrIrIn2", "space_group": "Cmcm", "property": "core-level binding energy in X-ray photoemission", "of": {"line": "Ir 4f7/2"}, "method": {"name": "HSE06 without the valence electrons' spin–orbit coupling, with a core electron lifted to the Fermi level on one atom in a supercell of 48 atoms, and the valence electrons relaxed (ΔSCF)", "program": "dft", "known_error": "In our tests without moments, this calculation in HSE06 put 15 measured lines of elements past Ti too low by 0.4 to 2.8 eV, so only differences between one element's crystals should be set against measurements."}, "notes": ["The energies are the calculation's own, with no measured line to set their scale. In the supercell, the DFT code's search for a lower state of the electrons was off. Satellites, vibrations and surfaces are left out."], "structure": {"cell": {"a": 4.398, "b": 11.091, "c": 7.96}, "sites": [["Sr", "4c", 0, 0.0593, 0.25], ["Ir", "4c", 0, 0.7814, 0.25], ["In", "8f", 0, 0.3429, 0.054]], "relaxed_in": "r²SCAN", "starting_structure": "a calculated one from the Materials Project"}, "values": {"binding_energy_from_the_fermi_level_eV": 58.46, "counted_from": "the Fermi level"}, "ground_state": {"method": "r²SCAN", "program": "dft", "energy_above_hull_meV_per_atom": 0, "magnetic_order": "none"}, "notes_on_the_results": {"notes": ["The same calculation in plain r²SCAN gives 59.53 eV. Part of that difference is the core's own, and alike in all of the element's crystals."]}, "run_times": {"this_property": ["HSE06 single point (8 atoms, 162 k-points): 91 s on 16 vCPUs (AMD EPYC).", "HSE06 ΔSCF core-level binding energy from a ground state and a spin-polarised core-hole run (48 atoms, 3×3×3 k-mesh): 54 min on 32 vCPUs (Intel Xeon).", "r²SCAN single point (8 atoms, 162 k-points): 6 s on 4 vCPUs (AMD EPYC).", "r²SCAN ΔSCF core-level binding energy from a ground state and a spin-polarised core-hole run (48 atoms, 3×3×3 k-mesh): 2.6 min on 16 vCPUs (AMD EPYC).", "Together these used 30 vCPU-hours."]}}